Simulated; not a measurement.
{"formula": "V6W5Ge", "space_group": "Immm", "property": "relaxed structure and formation energy", "method": {"name": "r²SCAN", "program": "dft", "known_error": "On alloys and other crystals with few anions or none in our tests, it missed measured formation enthalpies by 0.05 eV per atom and volumes by 1.5% on average. Its competing phases and elements may have used any of our builds. Put on one zero, their energies agreed within 0.13 meV per atom in nine of ten, but about one magnetic run in fifty ended in another state."}, "notes": ["A learned potential took the relaxation's first steps, and DFT finished it. No distortion of lower symmetry was looked for, except any that an order of spins or orbitals brings, so the crystal may be unstable against one.", "The values with spin–orbit coupling rest on a further run, with no atom moved. All the others leave it out.", "The hull is built from a list of measured and predicted phases of these elements, in the same method. Most of those were relaxed by a learned potential and then loosely by DFT, which in a few left the potential's cell as it was.", "In our tests the cohesive energies of 22 transition metals missed by 0.4 eV per atom on average, and a compound carries its elements' errors in proportion.", "The states at the Fermi level are averaged over about 0.1 eV.", "A label such as V1 counts that element's sites, in the structure's order.", "The formation energy is relative to bcc V, bcc W and diamond Ge.", "Our list of phases has no other structure of this formula, so none was compared."], "values": {"formation_energy_eV_per_atom": -0.118, "energy_above_hull_meV_per_atom": 72, "cohesive_energy_eV_per_atom": 6.1, "band_gap_eV": 0.0, "states_at_fermi_level_per_eV_per_atom": 0.64, "unenhanced_sommerfeld_coefficient_mJ_per_K2_per_mol_of_atoms": 1.51, "density_g_per_cm3": 12.52, "volume_Å3_per_atom": 14.34, "magnetic_order": "none", "formation_energy_with_spin_orbit_eV_per_atom": -0.11, "band_gap_with_spin_orbit_eV": 0.0, "states_at_fermi_level_with_spin_orbit_per_eV_per_atom": 0.6, "dimensions_of_bonding": 3, "is_polar": false, "nearest_neighbours_Å": {"V–W": 2.62, "V–Ge": 2.67}, "neighbours": {"V1": "6 W (2 at 2.62, 2 at 2.63 and 2 at 2.65 Å), 2 Ge at 2.67 Å and 6 V (1 at 2.98, 4 at 3.07 and 1 at 3.14 Å)", "V2": "7 W at 2.63 to 2.69 Å, 1 Ge at 2.67 Å and 6 V (3 at 3.04, 2 at 3.07 and 1 at 3.08 Å)", "W1": "8 V (4 at 2.62 and 4 at 2.66 Å), 2 Ge at 3.06 Å and 4 W at 3.08 Å", "W2": "8 V (2 at 2.63, 4 at 2.64 and 2 at 2.65 Å) and 6 W (2 at 3.06, 2 at 3.08 and 2 at 3.09 Å)", "W3": "8 V (2 at 2.63, 4 at 2.65 and 2 at 2.69 Å), 2 Ge at 3.01 Å and 4 W (2 at 3.06 and 2 at 3.09 Å)", "Ge": "8 V at 2.67 Å and 6 W (4 at 3.01 and 2 at 3.06 Å)"}, "lowest_mixture_of_other_formulas": [{"formula": "VW2", "space_group": "I4/mmm", "share_of_atoms": 0.417, "formation_energy_eV_per_atom": -0.096, "structure_is_from": "OQMD"}, {"formula": "V3Ge", "space_group": "Pm-3n", "share_of_atoms": 0.333, "formation_energy_eV_per_atom": -0.384, "structure_is_from": "the Materials Project"}, {"formula": "V4W5", "space_group": "C2/m", "share_of_atoms": 0.25, "formation_energy_eV_per_atom": -0.09, "structure_is_from": "OQMD"}], "energy_above_that_mixture_meV_per_atom": 72}, "structure": {"cell": {"a": 4.318, "b": 6.122, "c": 13.018}, "sites": [["V", "4g", 0, 0.2434, 0], ["V", "8l", 0, 0.2519, 0.3322], ["W", "2b", 0, 0.5, 0.5], ["W", "4i", 0, 0, 0.1683], ["W", "4j", 0.5, 0, 0.3383], ["Ge", "2c", 0.5, 0.5, 0]], "relaxed_in": "r²SCAN", "before_relaxation": {"source": "a calculated one from the Alexandria database", "space_group": "Immm", "cell": {"a": 4.342, "b": 6.163, "c": 13.078}, "sites": [["V", "4g", 0, 0.2434, 0], ["V", "8l", 0, 0.2521, 0.3321], ["W", "2b", 0, 0.5, 0.5], ["W", "4i", 0, 0, 0.1684], ["W", "4j", 0.5, 0, 0.3378], ["Ge", "2c", 0.5, 0.5, 0]]}}, "notes_on_the_results": {"notes": ["No lower state came from starting with parallel or opposed spins."]}, "run_times": {"relaxation_and_ground_state": ["The learned potential PET-OMat, first guess at the structure, which DFT may not use (12 atoms): 9 s on 4 vCPUs (AMD EPYC).", "r²SCAN single point, 8 runs (12 atoms): from 19 s (192 k-points, light settings) to 55 s (192 k-points, spin-polarised, light settings) on 4 vCPUs (Intel Xeon), summing to 4.9 min.", "r²SCAN single point, 3 runs: from 12 s (12 atoms, 540 k-points) to 38 s (24 atoms, 96 k-points, spin-polarised, light settings) on 16 vCPUs, summing to 63 s.", "r²SCAN relaxation (12 atoms, 240 k-points, 5 steps): 14 s on 16 vCPUs (Intel Xeon).", "r²SCAN single point with band energies (12 atoms, 243 k-points, bands at 220 k-points): 40 s on 16 vCPUs (Intel Xeon).", "r²SCAN single point with density of states (12 atoms, 135 k-points, 1,080-point k-mesh for the density of states): 8 s on 16 vCPUs (AMD EPYC).", "r²SCAN+SOC single point with density of states (12 atoms, 135 k-points, 1,080-point k-mesh for the density of states): 68 s on 16 vCPUs (Intel Xeon).", "Together these used 72 vCPU-minutes."]}}